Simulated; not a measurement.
{"formula": "Na2BiInTe4", "space_group": "P2/m", "property": "Bader charges", "method": {"name": "r²SCAN+rVV10, with Bader's analysis of the density", "program": "our DFT code", "known_error": "In our tests on over 100 crystals, our DFT code's and VASP's mean charges of an element differed by 0.01 e in the median, and by about 0.3 e at most, in perchlorates, where our DFT code's match a calculation with all the electrons."}, "notes": ["A Bader charge is not an oxidation state: in a salt it's usually smaller, and in an alloy it also counts how the atoms share the space.", "Our own script averages the atoms' charges, and gives any maximum of the density on a bond between two like atoms of a non-metal or metalloid to those atoms.", "The values leave out spin–orbit coupling.", "The remaining notes are on the crystal's structure and ground state.", "Without spin–orbit coupling, the gap in r²SCAN+rVV10 of a compound of Pb, Bi or Po can be far wider than the real one, as it is in PbTe and Bi₂Te₃."], "values": {"mean_charges_e": {"Na": 0.84, "Bi": 0.88, "In": 0.98, "Te": -0.89}, "mean_basin_volumes_Å3": {"Na": 10.3, "Bi": 25.7, "In": 19.9, "Te": 45.5}}, "structure": {"cell": {"a": 7.561, "b": 4.365, "c": 7.93, "beta": 108.44}, "sites": [["Na", "1a", 0, 0, 0], ["Na", "1e", 0.5, 0.5, 0], ["Bi", "1f", 0, 0.5, 0.5], ["In", "1g", 0.5, 0, 0.5], ["Te", "2m", 0.2557, 0, 0.7363], ["Te", "2n", 0.2689, 0.5, 0.2722]], "relaxed_in": "r²SCAN+rVV10", "starting_structure": "a calculated one from the Alexandria database"}, "ground_state": {"method": "r²SCAN+rVV10", "program": "our DFT code", "energy_above_hull_meV_per_atom": 22, "magnetic_order": "none"}, "run_times": {"this_property": ["Our DFT code, r²SCAN+rVV10 single point with Bader charges (8 atoms, 144 k-points): 22 s on 4 vCPUs (Intel Xeon)."]}}